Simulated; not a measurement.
{"formula": "Mg3Pt2Au", "space_group": "P4/mmm", "property": "phonon-limited electrical resistivity", "method": {"name": "Harmonic phonons and their coupling to the electrons by linear response in PBEsol, with spin–orbit coupling, and then the Boltzmann equation, whose result our own script scales to the converged plasma energy", "program": "dft", "known_error": "In our tests on 16 heavy metals it gave 0.6 to 1.3 times the measured resistivities, and typically 0.85 times."}, "notes": ["The mesh of phonons stands for a supercell 12 Å wide. The electrons' smearing of 0.4 eV, with which the phonons were calculated, can hide a weak charge-density wave. For the sums over the Fermi surface, the phonons and their coupling were interpolated onto a much denser mesh.", "The resistivity that is given without an axis is the inverse of the conductivity's mean over directions, the mean free path is a mean too, and the plasma energy a root mean square.", "In our tests on 19 superconductors, which were without spin–orbit coupling, λ in PBEsol missed the value inferred from experiment by a factor of 1.4 on average.", "It's in PBEsol since we don't run r²SCAN's linear response with spin–orbit coupling."], "caution": "Some of these results are doubtful; see the notes after them.", "values": {"resistivity_300K_microohm_cm": 5.7, "resistivity_by_axis_300K_microohm_cm": {"a": 6.5, "c": 4.6}, "resistivity_rise_300K_percent_per_K": 0.35, "resistivity_77K_microohm_cm": 1.2, "resistivity_of_8nm_wire_along_best_of_three_axes_300K_microohm_cm": 16, "current_weighted_mean_free_path_300K_nm": 28, "drude_lifetime_300K_fs": 23, "electronic_thermal_conductivity_by_wiedemann_franz_300K_W_per_m_K": 130, "plasma_energy_eV": 6.2, "plasma_energy_by_axis_eV": {"a": 5.6, "c": 7.1}, "root_mean_square_fermi_speed_1e6_m_per_s": 0.98, "states_of_both_spins_at_fermi_level_per_eV_per_atom": 0.24, "electron_phonon_coupling_lambda": 0.2, "transport_electron_phonon_coupling": 0.21, "phonon_energy_below_which_half_of_the_transport_coupling_lies_meV": 8.3, "phonon_energy_below_which_half_of_the_resistivity_at_77K_lies_meV": 7.7}, "structure": {"cell": {"a": 3.036, "c": 10.49}, "sites": [["Mg", "1a", 0, 0, 0], ["Mg", "2g", 0, 0, 0.3213], ["Pt", "2h", 0.5, 0.5, 0.1622], ["Au", "1d", 0.5, 0.5, 0.5]], "relaxed_in": "r²SCAN", "starting_structure": "a calculated one from the Alexandria database"}, "ground_state": {"method": "r²SCAN", "program": "dft", "energy_above_hull_meV_per_atom": 9, "magnetic_order": "none"}, "notes_on_the_results": {"notes": ["The values aren't for the structure given, but for the one to which it relaxes again in PBEsol without spin–orbit coupling, where its volume is 0.9% smaller.", "In μΩ cm, the resistivity is 1207 times the transport coupling, λ_tr, over the square of the plasma energy in eV, times 0.97 for how fully 300 K excites the phonons, and times 0.90 for the rest: the current favours the states that scatter least, and the bands change within kT of the Fermi level. The rise with temperature and the value at 77 K are by Ziman's formula, which at 77 K lay 10 to 80% above the full Boltzmann equation in our tests.", "The wire is a square one along c, the best of three directions at right angles, whose walls scatter every electron diffusely. Wires in other directions may differ: in our two tests on cubic metals, they gave up to 7% more in NiAl, and about twice as much in ReO₃.", "The mean free path isn't scaled to the converged plasma energy, and its convergence with the mesh for the Fermi surface wasn't checked. With an eighth of the points on the mesh for the Fermi surface, the resistivity comes out 1% lower, and the wire's differs by under 1%. The full mesh's density of states is within 3% of the converged one. The phonons' own mesh wasn't refined. At q = (0, 0, 0.5), q = (0.5, 0, 0.5) and q = (0.5, 0.5, 0.5) in the reciprocal axes of the cell that is given, where a distortion would double the primitive cell, the phonons are merely interpolated, so an instability there could be missed."]}, "run_times": {"this_property": ["PBEsol single point, 2 runs (6 atoms): 6 s (128 k-points) and 11 s (972 k-points) on 4 vCPUs (Intel Xeon).", "PBEsol relaxation, 2 runs (6 atoms, 5 steps): 11 s (392 k-points) and 22 s (972 k-points) on 4 vCPUs (Intel Xeon).", "PBEsol+SOC DFPT electron–phonon coupling with its ground state, Boltzmann resistivity and Eliashberg equations (6 atoms, 432 k-points, 16-point q-mesh, 8,192-point fine k- and q-mesh): 66 min on 60 vCPUs (Intel Xeon).", "Together these used 66 vCPU-hours."]}}